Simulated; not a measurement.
{"material": "P6₃/mcm Ti₅Si₃(10-10) on I4/mmm VNi₃(001)", "family": "joints between two conductors", "design": {"substrate": "VNi3", "film": "Ti5Si3", "fit": 1}, "method": "One abrupt interface between two stoichiometric slabs in vacuum, at 0 K, with the film strained to the substrate. Indices are on the axes of each space group's standard setting. Each crystal was relaxed beforehand in r²SCAN+rVV10 in VASP. The learned potential PET-MAD ranked its faces and endings, and with D3 chose the arrangement, and but for magnetic metals and some other magnets set the film's thinning and inner displacements and each slab's far face, which DFT holds as they are. r²SCAN+rVV10 in our DFT code (PAW, 480 eV, dipole correction) relaxed up to 6 Å on each side of the interface, and the same atoms of each slab alone, for up to three pairs of endings. The values are those of the pair with the highest work of separation less the cost of its two cuts, which is the potential's less what the bare slabs gain in DFT.", "check_against_measurements": {"summary": "The works were compared with published values for 30 pairs. The 6 pairs of solid elements, whose values rest on estimated surface energies, were 0.27 J/m² off (root mean square), but the 24 of a metal on a carbide, nitride or boride, mostly measured as liquid drops and then raised by 28% (the median by which the solid metals' calculated surface energies exceed their liquids' measured surface tensions), were 1.3 J/m² too high on average, and their differences hardly beat predicting none (1.15 against 1.26 J/m²). The work functions of 41 faces, nearly all of elements, were 0.31 eV off, and 0.11 eV too low on average. Works between other compounds, and the distance, are unchecked. About a fifth of the library was added after this comparison: most of its magnets, ordered alloys and semimetals, every crystal of over 24 atoms, and those with Pr, Nd or a noble gas.", "properties": {"work of separation": {"bar": "missed, with an error in a change of 1.18 J/m², against a bar of 0.45 and 1.44 for predicting no change", "least_change_taken_as_resolved": "1.45 J/m²"}, "contact potential": {"bar": "missed, with an error in a change of 0.41 eV, against a bar of 0.30 and 0.82 for predicting no change", "least_change_taken_as_resolved": "0.45 eV"}}}, "warnings": ["Nothing tests how far the two crystals would react in time, or whether this interface could be grown. Other faces, endings or oxygen contents can give very different values."], "substrate": {"formula": "VNi3", "space_group": "I4/mmm", "lattice_lengths_A": [3.484, 3.484, 7.109], "face": "(001)", "cells_in_the_ending": 1, "outer_planes_before_relaxing": "Ni₂, VNi at 1.8 Å", "on_the_relaxed_bare_face": "each element's outermost atom lies at a depth of 0.0 Å for Ni and 1.7 Å for V", "bare_work_function_eV": 4.58}, "film": {"formula": "Ti5Si3", "space_group": "P6_3/mcm", "lattice_lengths_A": [7.44, 7.44, 5.104], "face": "(10-10)", "cells_in_the_ending": 1, "outer_planes_before_relaxing": "Si₂, Ti₂ at 0.4 Å, Ti₂ at 0.9 Å, Ti₂Si₂ at 2.5 Å", "on_the_relaxed_bare_face": "each element's outermost atom lies at a depth of 0.0 Å for Si and 0.4 Å for Ti", "note": "The lattice lengths are the unstrained crystal's, and the bare levels the strained film's.", "bare_work_function_eV": 4.65}, "fit": "2 cells of Ti₅Si₃(10-10) on 6 of VNi₃(001), with [0001] along [110], in 72.8 Å² and 160 atoms; the film is strained by −0.7% and −3.5% in the plane and +1.1% along its normal", "values": {"work_of_separation_J_per_m2": 5.1, "shortest_distance_across_A": 2.31, "contact_potential_eV": 0.07}, "standard_errors": {"work_of_separation_J_per_m2": 0.01, "contact_potential_eV": 0.11, "shortest_distance_across_A": 0.02}, "definitions": {"work_of_separation_J_per_m2": "The energy to part the interface into two relaxed slabs, with the film still strained.", "shortest_distance_across_A": "The shortest distance between an atom of the substrate and one of the film.", "contact_potential_eV": "The film's work function less the substrate's, on the bare faces that join.", "standard_errors": "Rough allowances for tied endings, a field in a slab, charge in r²SCAN's bands or a semimetal's gap on the k-mesh. They aren't statistical, and leave out the method's own error."}, "search": ["the learned potential PET-MAD, with D3's dispersion, relaxed 48 placings of 6 pairs of endings, and has a work of separation of 5.33 J/m² for this one", "VNi₃ ends, before relaxing and in one cell of its face, in Ni₂, VNi at 1.8 Å", "Ti₅Si₃ ends, before relaxing and in one cell of its face, in Si₂, Ti₂ at 0.4 Å, Ti₂ at 0.9 Å, Ti₂Si₂ at 2.5 Å"], "other_endings": ["in the same DFT with VNi₃ ending in VNi, Ni₂ at 1.8 Å, which ranks 0.01 J/m² behind: contact potential −0.16 eV and work of separation 5.08 J/m², with a bare work function of 4.81 eV for VNi₃ and Si–Ni nearest across (its joined cell's furthest atom, of Ni, moved 0.56 Å)", "in the same DFT with Ti₅Si₃ ending in Ti₂, Ti₂ at 0.5 Å, Si₂ at 0.9 Å, Si₂ at 2.3 Å, which ranks 0.24 J/m² behind: contact potential −0.66 eV and work of separation 4.99 J/m², with a bare work function of 3.92 eV for Ti₅Si₃ and Ti–Ni nearest across (its joined cell's furthest atom, of Ni, moved 0.27 Å)", "another pair of endings ties with the first, in this ranking or in the potential's alone, so its values could have come first"], "bonding": "shortest distance across 2.31 Å (Si–Ni, the film's atom first); contacts within 1.17 times their covalent radii and 0.7 Å of both atoms' shortest: Si–Ni 22.0 per nm² at 2.31–2.40 Å, Ti–Ni 27.5 per nm² at 2.44–2.98 Å", "structure": {"cell_A": [[3.484, 3.484, 0.0], [-10.452, 10.452, 0.0], [0.0, 0.0, 40.32]], "symbols": "V Ni Ni Ni V Ni Ni Ni V Ni Ni Ni V Ni Ni Ni V Ni Ni Ni V Ni Ni Ni V Ni Ni Ni V Ni Ni Ni V Ni Ni Ni V Ni Ni Ni V Ni Ni Ni V Ni Ni Ni V Ni Ni Ni V Ni Ni Ni V Ni Ni Ni V Ni Ni Ni V Ni Ni Ni V Ni Ni Ni V Ni Ni Ni V Ni Ni Ni V Ni Ni Ni V Ni Ni Ni V Ni Ni Ni V Ni Ni Ni Si Si Ti Ti Ti Ti Ti Ti Si Si Ti Ti Ti Ti Si Si Si Si Ti Ti Ti Ti Ti Ti Si Si Ti Ti Ti Ti Si Si Si Si Ti Ti Ti Ti Ti Ti Si Si Ti Ti Ti Ti Si Si Si Si Ti Ti Ti Ti Ti Ti Si Si Ti Ti Ti Ti Si Si", "substrate_atoms": 96, "positions_from_the_learned_potential_A": [[-6.97, 6.97, 7.4], [-5.23, 8.71, 7.45], [-6.97, 8.71, 9.17], [-5.23, 6.97, 9.17], [-5.23, 8.71, 10.96], [-6.97, 6.97, 10.95], [-5.23, 6.97, 12.72], [-6.97, 8.71, 12.72], [-6.97, 6.97, 14.5], [-5.23, 8.71, 14.5], [-6.96, 8.71, 16.27], [-5.23, 6.97, 16.26], [-5.22, 8.7, 18.03], [-6.94, 6.94, 18.06], [-5.23, 6.96, 19.88], [-6.96, 8.72, 19.73], [-6.97, 10.45, 7.4], [-8.71, 8.71, 7.45], [-6.97, 12.19, 9.17], [-5.23, 10.45, 9.17], [-5.23, 12.19, 10.96], [-6.97, 10.45, 10.95], [-5.23, 10.45, 12.72], [-6.97, 12.19, 12.72], [-6.97, 10.45, 14.5], [-8.71, 8.71, 14.5], [-6.97, 12.2, 16.27], [-5.22, 10.45, 16.27], [-5.22, 12.19, 17.99], [-6.98, 10.46, 18.04], [-5.24, 10.44, 19.73], [-6.95, 12.22, 19.74], [-3.48, 3.49, 7.4], [-1.74, 5.23, 7.45], [-3.48, 5.23, 9.17], [-1.74, 3.48, 9.17], [-1.74, 5.23, 10.96], [-3.48, 3.49, 10.95], [-1.74, 3.48, 12.72], [-3.48, 5.23, 12.72], [-3.48, 3.48, 14.5], [-1.74, 5.23, 14.5], [-3.49, 5.23, 16.27], [-1.74, 3.48, 16.27], [-1.75, 5.23, 17.99], [-3.47, 3.48, 18.04], [-1.71, 3.51, 19.74], [-3.49, 5.22, 19.73], [-3.48, 6.97, 7.4], [-5.23, 5.23, 7.45], [-3.48, 8.71, 9.17], [-1.74, 6.97, 9.17], [-1.74, 8.71, 10.96], [-3.48, 6.97, 10.95], [-1.74, 6.97, 12.72], [-3.48, 8.71, 12.72], [-3.48, 6.97, 14.5], [-5.23, 5.23, 14.5], [-3.48, 8.71, 16.26], [-1.74, 6.97, 16.27], [-1.75, 8.72, 18.03], [-3.51, 7.0, 18.06], [-1.73, 6.97, 19.73], [-3.48, 8.71, 19.88], [0.0, 0.0, 7.4], [1.74, 1.74, 7.45], [0.0, 1.74, 9.17], [-8.71, 10.45, 9.17], [1.74, 1.74, 10.96], [0.0, 0.0, 10.95], [-8.71, 10.45, 12.72], [0.0, 1.74, 12.72], [0.0, 0.0, 14.5], [1.74, 1.74, 14.5], [0.0, 1.74, 16.26], [-8.71, 10.46, 16.27], [1.73, 1.76, 18.04], [-0.02, 0.02, 18.05], [-8.74, 10.43, 19.74], [-0.0, 1.74, 19.87], [0.0, 3.49, 7.4], [-1.74, 1.74, 7.45], [0.0, 5.23, 9.17], [1.74, 3.48, 9.17], [1.74, 5.23, 10.96], [0.0, 3.49, 10.95], [1.74, 3.48, 12.72], [0.0, 5.23, 12.72], [0.0, 3.48, 14.5], [-1.74, 1.74, 14.5], [0.01, 5.22, 16.27], [1.74, 3.48, 16.26], [1.76, 5.21, 18.04], [0.02, 3.46, 18.05], [1.74, 3.48, 19.88], [-0.02, 5.2, 19.74], [-5.95, 9.42, 32.92], [-6.26, 13.22, 32.91], [-3.49, 8.71, 32.57], [-5.23, 6.96, 32.58], [-4.55, 11.52, 32.06], [-7.64, 11.12, 32.05], [-5.74, 9.21, 30.34], [-6.47, 13.42, 30.34], [1.42, 2.05, 30.4], [-3.17, 10.13, 30.4], [-7.63, 11.1, 28.76], [-4.57, 11.53, 28.76], [1.74, 3.48, 28.23], [-0.01, 1.74, 28.23], [-6.26, 13.21, 27.83], [-5.95, 9.42, 27.83], [-8.56, 12.04, 26.44], [-3.64, 10.6, 26.44], [-6.1, 11.32, 26.05], [-7.85, 9.58, 26.05], [3.25, 3.7, 25.53], [-5.01, 8.48, 25.53], [-8.37, 11.85, 23.89], [-3.85, 10.81, 23.89], [-6.4, 9.88, 23.93], [-5.81, 12.77, 23.91], [-5.06, 8.54, 22.2], [3.34, 3.62, 22.06], [-6.1, 11.31, 21.84], [-7.83, 9.58, 21.84], [-3.6, 10.56, 21.34], [-8.59, 12.07, 21.37], [-0.72, 4.2, 32.92], [-1.03, 7.99, 32.91], [1.74, 3.48, 32.57], [-0.01, 1.74, 32.58], [0.67, 6.29, 32.06], [-2.42, 5.9, 32.05], [-0.51, 3.98, 30.34], [-1.24, 8.19, 30.34], [-3.81, 7.28, 30.4], [2.06, 4.9, 30.4], [-2.41, 5.88, 28.76], [0.65, 6.3, 28.76], [-3.49, 8.7, 28.23], [-5.23, 6.96, 28.23], [-1.03, 7.98, 27.83], [-0.72, 4.2, 27.83], [-3.34, 6.81, 26.44], [1.58, 5.37, 26.44], [-0.88, 6.09, 26.05], [-2.62, 4.35, 26.05], [-1.97, 8.92, 25.52], [0.22, 3.25, 25.53], [-3.12, 6.6, 23.89], [1.4, 5.56, 23.9], [-1.16, 4.64, 23.92], [-0.57, 7.53, 23.93], [0.14, 3.34, 22.06], [-1.91, 8.87, 22.2], [-0.88, 6.1, 21.84], [-2.63, 4.35, 21.84], [1.62, 5.34, 21.37], [-3.37, 6.85, 21.34]], "relaxed_positions_A": [[-6.97, 6.97, 7.4], [-5.23, 8.71, 7.45], [-6.97, 8.71, 9.17], [-5.23, 6.97, 9.17], [-5.23, 8.71, 10.96], [-6.97, 6.97, 10.95], [-5.23, 6.97, 12.72], [-6.97, 8.71, 12.72], [-6.97, 6.97, 14.5], [-5.23, 8.71, 14.5], [-6.96, 8.71, 16.27], [-5.23, 6.97, 16.26], [-5.21, 8.7, 18.03], [-6.94, 6.94, 18.07], [-5.23, 6.97, 19.9], [-6.96, 8.72, 19.76], [-6.97, 10.45, 7.4], [-8.71, 8.71, 7.45], [-6.97, 12.19, 9.17], [-5.23, 10.45, 9.17], [-5.23, 12.19, 10.96], [-6.97, 10.45, 10.95], [-5.23, 10.45, 12.72], [-6.97, 12.19, 12.72], [-6.97, 10.45, 14.5], [-8.71, 8.71, 14.5], [-6.97, 12.2, 16.27], [-5.22, 10.45, 16.27], [-5.22, 12.19, 18.01], [-6.98, 10.46, 18.05], [-5.24, 10.45, 19.76], [-6.94, 12.23, 19.77], [-3.48, 3.49, 7.4], [-1.74, 5.23, 7.45], [-3.48, 5.23, 9.17], [-1.74, 3.48, 9.17], [-1.74, 5.23, 10.96], [-3.48, 3.49, 10.95], [-1.74, 3.48, 12.72], [-3.48, 5.23, 12.72], [-3.48, 3.48, 14.5], [-1.74, 5.23, 14.5], [-3.49, 5.23, 16.27], [-1.74, 3.48, 16.27], [-1.75, 5.23, 18.01], [-3.48, 3.48, 18.05], [-1.71, 3.51, 19.77], [-3.49, 5.21, 19.76], [-3.48, 6.97, 7.4], [-5.23, 5.23, 7.45], [-3.48, 8.71, 9.17], [-1.74, 6.97, 9.17], [-1.74, 8.71, 10.96], [-3.48, 6.97, 10.95], [-1.74, 6.97, 12.72], [-3.48, 8.71, 12.72], [-3.48, 6.97, 14.5], [-5.23, 5.23, 14.5], [-3.48, 8.71, 16.26], [-1.75, 6.97, 16.27], [-1.75, 8.72, 18.03], [-3.52, 7.0, 18.07], [-1.73, 6.97, 19.76], [-3.49, 8.71, 19.9], [0.0, 0.0, 7.4], [1.74, 1.74, 7.45], [0.0, 1.74, 9.17], [-8.71, 10.45, 9.17], [1.74, 1.74, 10.96], [0.0, 0.0, 10.95], [-8.71, 10.45, 12.72], [0.0, 1.74, 12.72], [0.0, 0.0, 14.5], [1.74, 1.74, 14.5], [-0.0, 1.74, 16.26], [-8.71, 10.46, 16.27], [1.73, 1.75, 18.03], [-0.02, 0.02, 18.06], [-8.74, 10.43, 19.77], [-0.0, 1.74, 19.87], [0.0, 3.49, 7.4], [-1.74, 1.74, 7.45], [0.0, 5.23, 9.17], [1.74, 3.48, 9.17], [1.74, 5.23, 10.96], [0.0, 3.49, 10.95], [1.74, 3.48, 12.72], [0.0, 5.23, 12.72], [0.0, 3.48, 14.5], [-1.74, 1.74, 14.5], [0.0, 5.22, 16.27], [1.74, 3.48, 16.26], [1.75, 5.22, 18.03], [0.02, 3.46, 18.06], [1.74, 3.48, 19.87], [-0.02, 5.19, 19.77], [-5.95, 9.43, 32.97], [-6.25, 13.22, 32.97], [-3.49, 8.71, 32.63], [-5.23, 6.97, 32.64], [-4.55, 11.52, 32.11], [-7.64, 11.12, 32.11], [-5.74, 9.21, 30.4], [-6.47, 13.42, 30.4], [1.42, 2.05, 30.45], [-3.17, 10.13, 30.46], [-7.63, 11.11, 28.81], [-4.57, 11.53, 28.81], [1.74, 3.48, 28.29], [-0.0, 1.74, 28.28], [-6.25, 13.21, 27.89], [-5.95, 9.42, 27.89], [-8.56, 12.04, 26.5], [-3.64, 10.6, 26.5], [-6.1, 11.32, 26.1], [-7.85, 9.58, 26.1], [3.26, 3.7, 25.58], [-5.01, 8.48, 25.57], [-8.34, 11.82, 23.93], [-3.86, 10.82, 23.92], [-6.41, 9.89, 23.98], [-5.81, 12.77, 23.96], [-5.06, 8.54, 22.31], [3.35, 3.61, 22.11], [-6.09, 11.3, 21.88], [-7.83, 9.57, 21.88], [-3.58, 10.55, 21.36], [-8.6, 12.08, 21.39], [-0.72, 4.2, 32.97], [-1.03, 7.99, 32.97], [1.74, 3.48, 32.63], [-0.0, 1.74, 32.64], [0.67, 6.29, 32.11], [-2.42, 5.9, 32.11], [-0.51, 3.99, 30.4], [-1.24, 8.2, 30.4], [-3.81, 7.28, 30.45], [2.06, 4.9, 30.46], [-2.41, 5.88, 28.81], [0.66, 6.3, 28.81], [-3.49, 8.71, 28.29], [-5.23, 6.96, 28.28], [-1.03, 7.99, 27.89], [-0.72, 4.2, 27.89], [-3.34, 6.81, 26.5], [1.59, 5.37, 26.5], [-0.87, 6.09, 26.1], [-2.61, 4.35, 26.1], [-1.97, 8.93, 25.57], [0.22, 3.26, 25.58], [-3.11, 6.59, 23.92], [1.37, 5.59, 23.93], [-1.17, 4.64, 23.96], [-0.56, 7.52, 23.98], [0.13, 3.35, 22.11], [-1.92, 8.88, 22.31], [-0.88, 6.11, 21.88], [-2.63, 4.36, 21.87], [1.63, 5.33, 21.39], [-3.39, 6.87, 21.36]], "largest_force_eV_per_A": 0.019}, "run_times": ["structure search with the learned potential PET-MAD and D3 (160 atoms): 417 s on 16 vCPUs (AMD EPYC).", "r²SCAN+rVV10 relaxation of a slab in our DFT code, 7 runs (64 to 160 atoms): 93 to 916 s each on 16 vCPUs (AMD EPYC).", "r²SCAN+rVV10 single point of a slab in our DFT code, 7 runs (64 to 160 atoms): 63 to 973 s each on 16 vCPUs (AMD EPYC, Intel Xeon)."]}